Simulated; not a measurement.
{"formula": "Zr2PdZn2", "space_group": "C2/m", "property": "Bader charges", "method": {"name": "r²SCAN, with Bader's analysis of the density", "program": "our DFT code", "known_error": "In our tests on over 100 crystals, our DFT code's and VASP's mean charges of an element differed by 0.01 e in the median, and by about 0.3 e at most, in perchlorates, where our DFT code's match a calculation with all the electrons."}, "notes": ["Sites are numbered by element in the order of the structure's list, and are given only where an element's atoms differ by 0.05 e or more.", "A Bader charge is not an oxidation state: in a salt it's usually smaller, and in an alloy it also counts how the atoms share the space.", "Our own script averages the atoms' charges, and gives any maximum of the density on a bond between two like atoms of a non-metal or metalloid to those atoms.", "Electrons between the atoms, as in an electride, count as an atom's unless the density has a maximum there."], "caution": "The crystal's structure or ground state is in some doubt; see the notes after the results.", "values": {"mean_charges_e": {"Zr": 1.26, "Pd": -1.27, "Zn": -0.62}, "charges_of_unlike_sites_e": {"Zr1": 1.29, "Zr2": 1.22, "Zn1": -0.3, "Zn2": -0.94}, "mean_basin_volumes_Å3": {"Zr": 16.4, "Pd": 21.6, "Zn": 17.1}}, "structure": {"cell": {"a": 9.966, "b": 4.4, "c": 8.606, "beta": 110.09}, "sites": [["Zr", "4i", 0.0255, 0, 0.339], ["Zr", "4i", 0.1734, 0, 0.0887], ["Pd", "4i", 0.267, 0, 0.6737], ["Zn", "4i", 0.3652, 0, 0.4251], ["Zn", "4i", 0.4722, 0, 0.1276]], "relaxed_in": "r²SCAN", "starting_structure": "a calculated one from the Alexandria database"}, "ground_state": {"method": "r²SCAN", "program": "our DFT code", "energy_above_hull_meV_per_atom": 104, "magnetic_order": "none"}, "notes_on_the_results": {"notes": ["The remaining notes are on the crystal's structure and ground state.", "Started from a learned potential's guess instead, DFT relaxes the crystal into another form, with space group C2/m and 17.99 Å³ per atom, which is 5 meV per atom lower, and which the energy above the hull doesn't count."]}, "run_times": {"this_property": ["Our DFT code, r²SCAN single point with Bader charges (10 atoms, 576 k-points): 20 s on 16 vCPUs (Intel Xeon)."]}}